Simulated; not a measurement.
{"formula": "SbSeI", "space_group": "Pnma", "property": "the optical frequencies, with the atoms that move in each", "method": {"name": "lattice dynamics at Γ, starting from the crystal as relaxed in AM05", "program": "VASP 6.6.1", "run_in": "AM05", "as_run": ["VASP calculated the vibrations at Γ from displacements in AM05, for the relaxed crystal."], "in_general": "The harmonic frequencies at the zone centre of the primitive cell are calculated in the ground state's own method and magnetic order, for a metal or an insulator. They leave out the longitudinal shift, anharmonicity and the rest of the zone, so they can't show that a crystal is stable. Against 15 or more crystals' measurements, r²SCAN's and HSE06's highest frequency was typically 2 or 3% off, more if soft. Our DFT code gives the force constants, or VASP the forces on displaced atoms, from which our own scripts take them. The scripts impose the crystal's symmetry and the acoustic sum rule, and find the modes."}, "notes": ["VASP calculated the vibrations at Γ from displacements in AM05, for the relaxed crystal."], "caution": "Some of these results are doubtful; see the notes after them.", "values": {"lowest_optical_vibration_at_Γ_in_cm⁻¹": 13, "highest_vibration_at_Γ_without_the_longitudinal_shift_in_cm⁻¹": 215}, "structure": {"cell": {"a": 8.786, "b": 4.107, "c": 11.563}, "sites": [["Sb", "4c", 0.0963, 0.25, 0.1263], ["Se", "4c", 0.3276, 0.25, 0.4723], ["I", "4c", 0.0533, 0.25, 0.7045]], "relaxed_in": "AM05", "starting_structure": "a measured one from the Crystallography Open Database"}, "notes_on_the_results": {"notes": ["Optical vibrations at Γ in cm⁻¹, each with the element that has the largest share of its kinetic energy: 13 (47% Sb), 25 (52% I), 28 (82% I), 34 (54% Sb), 37 (77% I), 47 (51% Sb), 49 (87% I), 50 (86% Sb), 52 (59% I), 52 (70% Sb), 55 (49% I), 55 (51% I), 59 (61% I), 63 (86% I), 71 (74% I), 88 (47% Sb), 96 (54% Sb), 98 (56% I), 102 (60% I), 114 (38% Se), 118 (42% Se), 121 (76% Se), 123 (77% Se), 130 (94% Se), 133 (94% Se), 167 (58% Se), 175 (60% Se), 179 (53% Se), 180 (53% Sb), 205 (68% Se), 208 (69% Se), 211 (56% Se), 215 (59% Se). In a polar crystal these are the transverse frequencies.", "The lowest frequency is too near zero to tell whether the crystal would distort, since for such a vibration a real one under 20 cm⁻¹ can't be told from an imaginary one.", "Each element's frequency in cm⁻¹, if one of its atoms moved in every primitive cell, all in step, with the other atoms held, as a root mean square over sites and directions: Sb 114, Se 145 and I 66. The root mean square of all the frequencies at Γ, with the three acoustic ones as zero, is 113 cm⁻¹."], "on_the_method": {"caveats": ["The lowest frequency is too near zero to tell whether the crystal would distort, since for such a vibration a real one under 20 cm⁻¹ can't be told from an imaginary one."]}}, "run_times": {"this_calculation": ["VASP, AM05 forces in one displaced cell for Γ phonons, 24 runs (12 atoms): from 84 s (60 k-points) to 20 min (216 k-points) on 16 vCPUs, summing to 2.0 h."]}}